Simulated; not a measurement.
{"formula": "C16H13BrFN3O2S", "space_group": "P-1", "property": "band gap", "method": {"name": "HSE06, without phonons or spin–orbit coupling, but for the values that name the coupling", "program": "dft", "known_error": ""}, "notes": ["HSE06's band edges were sought on its k-mesh, at points where the ground state's bands lie at or near their edges, and where its own levels pointed to a narrower gap. So a place that symmetry doesn't fix is usually taken from those bands, and is only rough.", "Coordinates of k are in the reciprocal axes of the conventional cell."], "values": {"band_gap_eV": 2.94, "gap_type": "indirect", "valence_top_at": "zone-boundary point k = (0, 0.5, 0)", "conduction_bottom_at": "zone-boundary point k = (0.5, 0, 0)", "least_direct_gap_eV": 2.99, "least_direct_gap_at": "near k = (0.27, 0.29, 0.06)", "band_gap_with_spin_orbit_eV": 2.94}, "structure": {"cell": {"a": 7.508, "b": 8.956, "c": 13.448, "alpha": 104.37, "beta": 89.67, "gamma": 113.17}, "sites": [["C", "2i", 0.0038, 0.3109, 0.2435], ["C", "2i", 0.0345, 0.5992, 0.2789], ["C", "2i", 0.0459, 0.4318, 0.8205], ["C", "2i", 0.0617, 0.472, 0.3116], ["C", "2i", 0.0783, 0.722, 0.8556], ["C", "2i", 0.1005, 0.5923, 0.8854], ["C", "2i", 0.151, 0.5131, 0.4152], ["C", "2i", 0.3323, 0.2115, 0.515], ["C", "2i", 0.3464, 0.3783, 0.5812], ["C", "2i", 0.3975, 0.4493, 0.1071], ["C", "2i", 0.4329, 0.3424, 0.1557], ["C", "2i", 0.4336, 0.4338, 0.6878], ["C", "2i", 0.4478, 0.6156, 0.161], ["C", "2i", 0.4708, 0.3238, 0.7361], ["C", "2i", 0.4775, 0.0486, 0.7347], ["C", "2i", 0.4832, 0.6013, 0.7441], ["H", "2i", 0.0246, 0.213, 0.2695], ["H", "2i", 0.0755, 0.7227, 0.3325], ["H", "2i", 0.0685, 0.3353, 0.8471], ["H", "2i", 0.1234, 0.8451, 0.9099], ["H", "2i", 0.1756, 0.6361, 0.4666], ["H", "2i", 0.2254, 0.1663, 0.4481], ["H", "2i", 0.3307, 0.4042, 0.0283], ["H", "2i", 0.3672, 0.8955, 0.2397], ["H", "2i", 0.3946, 0.0303, 0.801], ["H", "2i", 0.4193, 0.6975, 0.1224], ["H", "2i", 0.4741, 0.2175, 0.491], ["H", "2i", 0.4413, 0.9269, 0.6794], ["H", "2i", 0.4538, 0.6833, 0.706], ["O", "2i", 0.0717, 0.0524, 0.6243], ["O", "2i", 0.2699, 0.9078, 0.5312], ["N", "2i", 0.2039, 0.41, 0.4463], ["N", "2i", 0.2852, 0.4746, 0.5472], ["N", "2i", 0.434, 0.1569, 0.6825], ["S", "2i", 0.2545, 0.0612, 0.5861], ["Br", "2i", 0.3615, 0.1133, 0.0814], ["F", "2i", 0.1813, 0.6253, 0.9821]], "relaxed_in": "r²SCAN+rVV10", "starting_structure": "a measured one from the Crystallography Open Database"}, "ground_state": {"method": "r²SCAN+rVV10", "program": "dft", "energy_above_hull_meV_per_atom": 343, "band_gap_eV": 2.24, "magnetic_order": "none"}, "notes_on_the_results": {"notes": ["Spin–orbit coupling doesn't change the gap in r²SCAN on this structure, and so is taken not to change HSE06's.", "The remaining notes are on the crystal's structure and ground state.", "Its volume ends 5% smaller than in the measured structure from which it began. The calculation leaves out thermal and zero-point expansion."]}, "run_times": {"this_property": ["HSE06 single point with band energies (74 atoms, 12 k-points, bands at 7 k-points): 41 s on 32 vCPUs (AMD EPYC).", "r²SCAN single point, 2 runs (74 atoms): 8 s (18 k-points) and 19 s (60 k-points) on 16 vCPUs (AMD EPYC).", "r²SCAN single point with band energies, 2 runs (74 atoms, 18 k-points): 61 s (bands at 66 k-points) and 63 s (bands at 53 k-points) on 16 vCPUs (Intel Xeon).", "r²SCAN+SOC single point with band energies (74 atoms, 18 k-points, with a search for the band edges over many further k-points): 51 s on 16 vCPUs (Intel Xeon).", "Together these used 76 vCPU-minutes.", "Of these, the runs added for a study of the band edges with spin–orbit coupling (methods run: r²SCAN, r²SCAN+SOC) used 54 vCPU-minutes.", "A calculation may also rest on runs that weren't added for it."]}}